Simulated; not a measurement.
{"formula": "SmGdO2Cl2", "space_group": "P4mm", "property": "band gap", "method": {"name": "HSE06, without phonons or spin–orbit coupling", "program": "our DFT code"}, "notes": ["Whether the gap is direct is judged in the zone of the magnetic cell, which is twice as large as the crystal's primitive cell and folds its bands.", "Real 4f levels can lie within the gap, and absorb light below it.", "HSE06 with spin–orbit coupling isn't set up here for magnets.", "The remaining notes are on the crystal's structure and ground state.", "Sm is calculated as trivalent, with its 4f electrons held in the core, so their moment and levels are left out. Its PAW file is pslibrary's, regenerated with an added f projector that was set by agreement with VASP.", "Sm's empty 4f level may really lie below the conduction band, and narrow the gap.", "r²SCAN can choose the wrong magnetic order, or give one to a crystal that really has none."], "structure": {"cell": {"a": 3.961, "c": 6.749}, "sites": [["Sm", "1a", 0, 0, 0], ["Gd", "1b", 0.5, 0.5, 0.342], ["O", "2c", 0.5, 0, 0.1746], ["Cl", "1a", 0, 0, 0.5441], ["Cl", "1b", 0.5, 0.5, 0.8028]], "relaxed_in": "r²SCAN", "starting_structure": "a calculated one from the Open Quantum Materials Database"}, "values": {"band_gap_eV": 6.21, "gap_type": "direct", "least_direct_gap_eV": 6.21, "band_gap_with_spin_orbit_eV": null}, "ground_state": {"method": "r²SCAN", "program": "our DFT code", "energy_above_hull_meV_per_atom": 0, "band_gap_eV": 4.73, "magnetic_order_without_the_4f_moments_of_Sm": "antiferromagnetic"}, "notes_on_the_results": {"on_the_method": {"known_error": "In our tests on 19 crystals other than halides to which it gave over 6 eV, HSE06 missed the measured gap, mostly an edge of absorption, by 0.65 eV on average, and was usually too narrow."}}, "run_times": {"this_property": ["Our DFT code, HSE06 single point with band energies (12 atoms, 32 k-points, bands at 3 k-points, spin-polarised): 68 s on 16 vCPUs (AMD EPYC)."]}}